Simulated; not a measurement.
{"material": "amorphous SiO₂/largely crystalline HfO₂ with an oxide layer of 75% Sn and 25% Ti", "family": "dipole layers between amorphous silica and largely crystalline hafnia", "design": {"dopant": "Ti", "codopant": "Sn", "share": 75}, "added_cations_1e14_per_cm2": {"Sn": 5.44, "Ti": 1.81}, "method": "Learned potentials made this structure. NEP89 quenched the two films, and PET-MAD relaxed them, and then, with every mass set to 25 u, melted the middle of the stack at 5000 K, held it at 3200 K for 4.5 ps, cooled it to 1400 K in 9 ps and then to 100 K, and relaxed it. r²SCAN at 500 eV (PAW, Γ point, dipole correction) then relaxed it for up to 12 steps, towards 0.12 eV/Å. Atoms tagged 0 stayed where the potentials put them, and those tagged 2 moved as one body. The undoped stacks' and crystalline oxides' values were calculated beforehand in the DFT code, with the same PAW files. A threshold shift is the vacuum step of a blank, which is the same stack with a layer of HfO₂, less this stack's.", "check_against_measurements": "This method missed its check: for six elements, differences between mean shifts were 0.32 V off, where 0.25 was allowed and predicting no change gives 0.44. That supports a large change's direction, and not its size. The other quantities are unchecked. No measured shift was compared for Sn. Measured with Ti alone, in other stacks: about +0.25 V for 1 nm of its oxide (Maeng et al., Applied Physics Letters 96, 082905, 2010).", "limits": "There is no silicon channel, gate metal or fixed charge, and the layer was put at the interface by hand. The potentials have no explicit long-range electrostatics. PET-MAD's energies favour large dipoles more than r²SCAN's do, so it probably exaggerates differences between layers. The slab's free faces can set its gap. The melt's height is fixed by an assumed volume for each oxide, which the added thickness mostly repeats.", "note": "This is one small glass. Its step scatters from glass to glass by 0.6 to 1.2 V, depending on the layer, so only the mean of many is a prediction. A state's shares are as the DFT code divides it among the atoms, and another division would give other shares.", "zero_of_the_shifts": "The blank only adds HfO₂ to HfO₂, which should shift nothing, yet its vacuum step lies 0.26 ± 0.05 V from that of the stack with no layer, for an unknown cause. So the zero of these shifts is unsure by about that much, and those from the blank were mostly more negative than the measured ones. This layer's mean shift is negative from the blank and positive from the stack with no layer, so the calculation doesn't show which way it moves a threshold.", "threshold_shift_of_all_cells_V": {"mean": -0.177, "standard_error": 0.064, "cells": 120, "mean_from_the_stack_with_no_layer": 0.059}, "r2SCAN": {"vacuum_step_hafnia_less_silica_eV": -1.278, "slab_gap_eV": 2.878, "highest_filled_state_shares": {"O": 0.95, "Si": 0.0, "Hf": 0.05, "Ti": 0.0, "Sn": 0.0}, "lowest_empty_state_shares": {"O": 0.19, "Si": 0.01, "Hf": 0.0, "Ti": 0.77, "Sn": 0.03}, "threshold_shift_V": -0.087, "largest_force_left_eV_per_angstrom": 0.11, "dopants": {"Sn": {"effective_coordination_number": 4.7, "oxygen_bond_angstrom": 2.012, "share_of_its_oxygens_on_Si": 0.46, "share_of_its_oxygens_on_Hf": 0.33}, "Ti": {"effective_coordination_number": 4.73, "oxygen_bond_angstrom": 1.898, "share_of_its_oxygens_on_Si": 0.55, "share_of_its_oxygens_on_Hf": 0.09}}, "Si_O_Si_bridges": 40, "oxygens_on_one_Si": 17, "O_O_bonds": 0}, "structure_from_the_learned_potentials": {"cell_angstrom": [10.5, 10.5, 29.0], "elements": "O O O O O Si Si O Si Si Si Si O O O O O O Si O O O Si O Si Si O Si Si O O O O O O Si O O O O Si O O O O Si Si Si O O O Si Si Si O O O O O O O Si O O O Si O O Si Si O O Hf O O O Hf Hf O O O O Hf O O Hf O O Hf O Hf O O O Hf O O O O O Hf Hf O O O O O O O Hf O O O O O O O Hf Hf Hf Hf O O O O O Hf O O Hf Hf O O Hf Hf O O Hf Hf O Hf Hf O O O O Ti Sn Sn Sn O O O O Sn Sn Ti O O O O O O O Sn O O O", "tags": "000111011101001011000011101100111010001100010100101011000010011110001111122112112121112111222211122221122222211211121122211122222212112112111221111111111111111111111111", "positions_angstrom": [[0.65, 7.372, 8.656], [7.923, 1.244, 8.885], [8.606, 9.774, 5.872], [0.226, 2.262, 13.688], [2.655, 2.872, 12.749], [7.815, 6.423, 10.101], [7.054, 9.508, 6.314], [6.703, 5.178, 10.588], [7.849, 2.805, 9.204], [5.662, 3.968, 10.801], [3.577, 5.791, 7.247], [1.036, 9.186, 16.186], [9.646, 9.429, 8.18], [1.666, 3.479, 5.32], [9.012, 7.989, 10.207], [0.365, 2.667, 7.418], [0.319, 7.477, 12.526], [4.306, 6.802, 10.706], [6.63, 6.561, 7.05], [2.725, 1.775, 6.941], [2.504, 6.864, 6.648], [7.392, 6.573, 8.494], [1.15, 2.545, 12.392], [0.992, 1.282, 11.386], [3.276, 2.514, 18.992], [6.426, 0.661, 8.622], [3.127, 10.374, 10.811], [9.466, 4.216, 11.264], [10.016, 9.482, 6.611], [9.395, 3.806, 5.547], [8.863, 3.001, 10.422], [6.309, 2.903, 9.781], [10.346, 10.021, 15.548], [0.58, 0.2, 6.428], [1.858, 2.048, 18.322], [1.262, 1.297, 7.431], [8.175, 3.65, 7.86], [7.003, 2.709, 5.621], [8.654, 4.352, 12.744], [4.108, 4.209, 10.478], [0.353, 3.848, 6.271], [1.536, 0.612, 8.86], [5.041, 6.431, 7.338], [5.57, 0.308, 9.938], [3.737, 4.37, 6.501], [4.446, 7.611, 12.132], [5.783, 1.675, 5.93], [3.136, 2.977, 5.936], [9.21, 5.547, 10.404], [4.432, 2.27, 5.203], [9.888, 1.27, 17.676], [7.929, 3.869, 6.274], [3.276, 5.598, 10.269], [1.614, 0.181, 10.405], [6.676, 9.743, 7.887], [6.801, 7.912, 6.145], [5.627, 1.62, 7.564], [6.175, 0.134, 5.488], [5.44, 6.813, 13.222], [0.434, 5.36, 6.888], [0.163, 8.031, 6.195], [10.28, 8.54, 9.364], [0.669, 9.354, 10.446], [5.739, 3.798, 12.443], [5.075, 9.056, 11.828], [0.928, 6.899, 7.101], [2.892, 5.455, 8.678], [7.207, 5.324, 6.163], [4.684, 0.044, 11.269], [1.685, 6.642, 12.664], [2.021, 5.813, 11.273], [2.971, 7.641, 12.824], [10.463, 3.189, 17.844], [1.552, 0.195, 21.784], [10.296, 8.3, 23.794], [6.896, 6.554, 20.184], [8.68, 0.376, 16.259], [3.299, 1.612, 22.268], [0.527, 7.586, 16.29], [8.816, 9.335, 17.98], [6.8, 0.242, 23.739], [1.279, 9.493, 17.826], [10.297, 6.86, 22.271], [4.698, 1.937, 18.38], [8.238, 2.025, 15.235], [7.0, 8.142, 17.777], [5.047, 7.975, 21.98], [6.249, 7.079, 16.079], [1.363, 0.216, 19.61], [10.32, 9.395, 19.955], [5.048, 9.448, 23.369], [8.559, 5.447, 21.785], [3.298, 0.243, 23.74], [8.545, 7.973, 21.983], [8.518, 5.263, 19.664], [3.358, 4.04, 19.526], [10.347, 4.232, 15.923], [6.794, 8.301, 23.797], [5.048, 2.726, 21.977], [6.8, 5.491, 23.74], [5.048, 4.198, 23.368], [1.612, 5.387, 19.634], [3.228, 1.402, 20.207], [10.301, 5.492, 23.744], [3.298, 5.493, 23.742], [3.299, 8.303, 23.795], [8.559, 0.195, 21.785], [1.55, 5.445, 21.785], [10.3, 0.241, 23.742], [10.253, 7.952, 18.564], [10.261, 1.396, 20.166], [8.548, 2.724, 21.982], [6.692, 4.787, 14.668], [10.237, 6.594, 20.132], [3.382, 6.5, 16.526], [1.548, 7.973, 21.984], [8.131, 6.804, 13.876], [3.416, 7.972, 18.338], [3.297, 6.863, 22.27], [6.796, 6.862, 22.271], [1.548, 9.448, 23.37], [8.017, 9.427, 13.318], [6.745, 4.082, 19.979], [10.444, 4.158, 19.629], [5.053, 0.199, 21.784], [10.3, 3.051, 23.792], [8.549, 9.447, 23.37], [6.796, 3.052, 23.793], [1.551, 2.724, 21.98], [1.551, 4.197, 23.369], [8.564, 0.253, 19.5], [3.3, 3.051, 23.794], [4.652, 9.627, 17.535], [5.223, 5.502, 19.647], [6.797, 1.614, 22.269], [1.6, 7.072, 18.545], [5.58, 4.528, 17.716], [8.552, 4.197, 23.369], [5.074, 0.076, 19.53], [6.779, 1.424, 20.122], [6.666, 2.836, 18.415], [10.3, 1.61, 22.268], [5.049, 5.448, 21.783], [3.412, 6.571, 20.088], [5.042, 9.238, 14.526], [7.3, 9.344, 16.091], [4.184, 10.167, 15.712], [5.111, 5.429, 15.948], [1.537, 5.781, 15.949], [9.331, 3.398, 14.433], [1.52, 5.69, 13.984], [3.993, 4.174, 14.934], [8.476, 3.767, 18.108], [7.358, 7.101, 11.543], [6.763, 8.272, 14.441], [4.377, 2.647, 13.642], [6.906, 5.484, 13.068], [3.283, 9.46, 19.703], [4.913, 1.192, 12.353], [7.413, 1.066, 17.812], [5.226, 7.16, 18.429], [8.535, 6.774, 18.173], [2.491, 9.417, 15.565], [0.462, 3.832, 11.638], [8.969, 8.014, 12.349], [4.3, 1.37, 15.2], [1.493, 4.675, 17.64], [6.7, 9.408, 19.429]]}, "structure_after_r2SCAN": {"cell_angstrom": [10.5, 10.5, 29.0], "elements": "O O O O O Si Si O Si Si Si Si O O O O O O Si O O O Si O Si Si O Si Si O O O O O O Si O O O O Si O O O O Si Si Si O O O Si Si Si O O O O O O O Si O O O Si O O Si Si O O Hf O O O Hf Hf O O O O Hf O O Hf O O Hf O Hf O O O Hf O O O O O Hf Hf O O O O O O O Hf O O O O O O O Hf Hf Hf Hf O O O O O Hf O O Hf Hf O O Hf Hf O O Hf Hf O Hf Hf O O O O Ti Sn Sn Sn O O O O Sn Sn Ti O O O O O O O Sn O O O", "tags": "000111011101001011000011101100111010001100010100101011000010011110001111122112112121112111222211122221122222211211121122211122222212112112111221111111111111111111111111", "positions_angstrom": [[0.65, 7.372, 8.656], [7.923, 1.244, 8.885], [8.606, 9.774, 5.872], [0.17, 2.436, 13.616], [2.644, 2.896, 12.683], [7.864, 6.478, 10.065], [7.054, 9.508, 6.314], [6.748, 5.238, 10.67], [7.857, 2.808, 9.193], [5.697, 4.012, 10.79], [3.577, 5.791, 7.247], [1.08, 9.333, 15.868], [9.646, 9.429, 8.18], [1.666, 3.479, 5.32], [9.03, 8.004, 10.171], [0.365, 2.667, 7.418], [0.337, 7.564, 12.473], [4.322, 6.85, 10.637], [6.63, 6.561, 7.05], [2.725, 1.775, 6.941], [2.504, 6.864, 6.648], [7.392, 6.573, 8.494], [1.131, 2.604, 12.333], [0.959, 1.288, 11.395], [3.366, 2.684, 18.68], [6.426, 0.661, 8.622], [3.115, 10.396, 10.813], [9.52, 4.269, 11.156], [10.016, 9.482, 6.611], [9.395, 3.806, 5.547], [8.861, 3.022, 10.409], [6.32, 2.981, 9.734], [10.34, 10.125, 15.273], [0.58, 0.2, 6.428], [1.953, 2.185, 18.023], [1.262, 1.297, 7.431], [8.175, 3.65, 7.86], [7.003, 2.709, 5.621], [8.728, 4.516, 12.617], [4.142, 4.268, 10.494], [0.353, 3.848, 6.271], [1.536, 0.612, 8.86], [5.041, 6.431, 7.338], [5.552, 0.362, 9.919], [3.737, 4.37, 6.501], [4.458, 7.658, 12.06], [5.783, 1.675, 5.93], [3.136, 2.977, 5.936], [9.241, 5.572, 10.265], [4.432, 2.27, 5.203], [9.936, 1.38, 17.38], [7.929, 3.869, 6.274], [3.294, 5.636, 10.243], [1.603, 0.205, 10.412], [6.676, 9.743, 7.887], [6.801, 7.912, 6.145], [5.627, 1.62, 7.564], [6.175, 0.134, 5.488], [5.443, 6.851, 13.142], [0.434, 5.36, 6.888], [0.163, 8.031, 6.195], [10.306, 8.555, 9.349], [0.668, 9.37, 10.445], [5.801, 3.818, 12.412], [5.108, 9.088, 11.746], [0.928, 6.899, 7.101], [2.892, 5.455, 8.678], [7.207, 5.324, 6.163], [4.674, 0.082, 11.243], [1.7, 6.726, 12.566], [2.016, 5.893, 11.191], [2.985, 7.717, 12.741], [10.553, 3.283, 17.619], [1.647, 0.389, 21.473], [10.391, 8.494, 23.483], [7.008, 6.766, 19.827], [8.684, 0.501, 15.985], [3.394, 1.805, 21.956], [0.593, 7.732, 15.986], [8.874, 9.465, 17.758], [6.896, 0.436, 23.428], [1.39, 9.623, 17.503], [10.392, 7.054, 21.959], [4.784, 2.116, 18.078], [8.16, 2.135, 14.983], [7.104, 8.214, 17.61], [5.143, 8.168, 21.669], [6.316, 7.208, 15.9], [1.475, 0.369, 19.312], [10.454, 9.571, 19.66], [5.144, 9.642, 23.058], [8.654, 5.64, 21.474], [3.393, 0.436, 23.429], [8.64, 8.166, 21.672], [8.621, 5.406, 19.372], [3.447, 4.2, 19.241], [10.329, 4.382, 15.78], [6.89, 8.494, 23.486], [5.143, 2.92, 21.666], [6.895, 5.685, 23.428], [5.144, 4.391, 23.056], [1.705, 5.536, 19.35], [3.326, 1.586, 19.904], [10.396, 5.685, 23.433], [3.394, 5.687, 23.431], [3.394, 8.496, 23.484], [8.655, 0.388, 21.474], [1.646, 5.639, 21.474], [10.396, 0.434, 23.431], [10.344, 8.114, 18.277], [10.364, 1.6, 19.832], [8.644, 2.917, 21.671], [6.824, 4.887, 14.534], [10.333, 6.775, 19.84], [3.459, 6.685, 16.264], [1.643, 8.167, 21.672], [8.166, 6.946, 13.78], [3.455, 8.144, 18.073], [3.392, 7.056, 21.958], [6.891, 7.056, 21.959], [1.644, 9.641, 23.058], [8.042, 9.575, 13.176], [6.824, 4.276, 19.702], [10.54, 4.332, 19.363], [5.148, 0.393, 21.473], [10.396, 3.244, 23.48], [8.644, 9.64, 23.058], [6.892, 3.246, 23.482], [1.646, 2.917, 21.669], [1.646, 4.39, 23.058], [8.662, 0.448, 19.195], [3.396, 3.245, 23.483], [4.589, 9.826, 17.274], [5.301, 5.681, 19.355], [6.893, 1.807, 21.958], [1.667, 7.179, 18.206], [5.653, 4.707, 17.461], [8.647, 4.391, 23.058], [5.139, 0.259, 19.233], [6.867, 1.614, 19.826], [6.746, 3.003, 18.146], [10.395, 1.804, 21.956], [5.145, 5.641, 21.472], [3.47, 6.745, 19.795], [5.078, 9.361, 14.341], [7.324, 9.468, 15.932], [4.177, 10.315, 15.481], [5.178, 5.581, 15.693], [1.617, 5.935, 15.769], [9.256, 3.578, 14.338], [1.554, 5.72, 13.836], [4.027, 4.324, 14.749], [8.57, 3.873, 17.885], [7.388, 7.184, 11.491], [6.792, 8.416, 14.303], [4.39, 2.755, 13.531], [6.967, 5.606, 12.906], [3.331, 9.63, 19.455], [4.91, 1.233, 12.314], [7.474, 1.216, 17.549], [5.267, 7.362, 18.184], [8.675, 6.878, 17.862], [2.487, 9.622, 15.174], [0.52, 3.866, 11.475], [9.005, 8.133, 12.284], [4.377, 1.541, 15.104], [1.622, 4.753, 17.374], [6.734, 9.588, 19.141]]}, "run_times": ["melt and quench of 2 cells with the learned potential PET-MAD, 64 runs (168 atoms): 2,033 to 5,583 s each on 4 vCPUs (AMD EPYC, Intel Xeon).", "r²SCAN relaxation, 127 runs (168 atoms): 109 to 1,089 s each on 16 vCPUs (AMD EPYC, Intel Xeon).", "HSE06 single point, 3 runs (168 atoms): 490 to 1,494 s each on 16 vCPUs (AMD EPYC, Intel Xeon)."]}